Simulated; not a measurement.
{"formula": "BaCaSiS4", "space_group": "P2_1/m", "property": "dielectric response", "method": {"name": "r²SCAN perturbation theory for the field, and r²SCAN+rVV10 finite displacements for the vibrations, at 0 K", "program": "dft", "known_error": "In our tests against measurements, in r²SCAN, electronic permittivities of main-group and closed-shell compounds were typically 4% too high (65 crystals)."}, "notes": ["The indices and the reflectance, at normal incidence, hold well below the gap and above the vibrations, and the polarisability is by Clausius and Mossotti's relation. A single permittivity is a mean over directions, and the single index and the reflectance follow from the mean electronic permittivity. The principal indices are listed lowest first, and the birefringence is their spread.", "Tensors have x along a and y in the plane of a and b, and a Born tensor is that of the atom at its site's listed position, with a row for each direction of the field. An element's sites are numbered in the structure's order.", "The listed frequencies are harmonic, at Γ and transverse, with each degenerate set given once, and a negative one is imaginary. Stability away from Γ wasn't calculated.", "The remaining notes are on the crystal's structure and ground state.", "The gap in r²SCAN+rVV10 is typically 20 to 30% too narrow, by our tests."], "caution": "Some of these results are doubtful; see the notes after them.", "structure": {"cell": {"a": 6.485, "b": 6.642, "c": 8.358, "beta": 108.11}, "sites": [["Ba", "2e", 0.2291, 0.25, 0.43], ["Ca", "2e", 0.2722, 0.25, 0.9484], ["Si", "2e", 0.7169, 0.25, 0.8149], ["S", "2e", 0.9057, 0.25, 0.6468], ["S", "2e", 0.909, 0.25, 0.0683], ["S", "4f", 0.4973, 0.5001, 0.2345]], "relaxed_in": "r²SCAN+rVV10", "starting_structure": "a calculated one from the Alexandria database"}, "values": {"static_permittivity": null, "electronic_permittivity": 4.57, "ionic_permittivity": null, "refractive_index": 2.14, "principal_refractive_indices": [2.125, 2.138, 2.149], "birefringence": 0.024, "reflectance_below_the_gap": 0.131, "electronic_polarisability_Å3_per_formula_unit": 22.2, "static_permittivity_tensor": null, "electronic_permittivity_tensor": [[4.54, 0, -0.04], [0, 4.57, 0], [-0.04, 0, 4.6]], "born_charges_e": [{"site": "Ba", "mean": 2.85, "tensor": [[2.48, 0, 0.12], [0, 2.58, 0], [-0.11, 0, 3.48]]}, {"site": "Ca", "mean": 2.38, "tensor": [[2.72, 0, -0.3], [0, 2.37, 0], [-0.02, 0, 2.06]]}, {"site": "Si", "mean": 2.57, "tensor": [[2.65, 0, 0.02], [0, 2.43, 0], [0.03, 0, 2.64]]}, {"site": "S1", "mean": -2.05, "tensor": [[-2.49, 0, 0.59], [0, -1.61, 0], [0.72, 0, -2.05]]}, {"site": "S2", "mean": -1.98, "tensor": [[-1.77, 0, -0.45], [0, -1.49, 0], [-0.56, 0, -2.67]]}, {"site": "S3", "mean": -1.89, "tensor": [[-1.8, 0.08, 0.01], [0.08, -2.14, 0.03], [-0.03, 0.02, -1.73]]}], "infrared_active_frequencies_cm-1": [-58, 77, 85, 124, 131, 154, 170, 185, 188, 206, 225, 228, 274, 296, 413, 516, 528, 564], "permittivity_that_each_adds": null, "other_optical_frequencies_cm-1": [52, 66, 87, 88, 113, 113, 128, 134, 156, 158, 179, 207, 209, 222, 231, 277, 290, 414, 520, 525, 555], "highest_polar_longitudinal_frequency_cm-1": 597}, "ground_state": {"method": "r²SCAN+rVV10", "program": "dft", "energy_above_hull_meV_per_atom": 0, "magnetic_order": "none"}, "notes_on_the_results": {"notes": ["The static permittivity is too unsure to count as a result. A vibration at Γ is imaginary, at 58i cm⁻¹, so in r²SCAN+rVV10 the crystal would distort, unless zero-point motion or heat holds it. The ions' response holds only at a minimum. Moving the atoms along the vibration at 58i cm⁻¹ would lower the space group to P2_1. From the electrons and the real vibrations alone, the static permittivity would be 8.19 along b, and from 9.47 to 10.0 in the plane of a and c, with a mean of 9.22. That leaves out a polar vibration that came out imaginary or at zero, so a real crystal's value may be far higher for a field along that vibration's dipole.", "The lowest optical vibration's kinetic energy is 69% S and 29% Ca, and the highest one's 62% Si and 37% S.", "By site, the lowest vibration's kinetic energy is 58% S2, 29% Ca and 10% S3.", "The structure's symmetry forbids piezoelectricity."]}, "run_times": {"this_property": ["r²SCAN+rVV10 finite-difference Γ-point phonons with their ground state (14 atoms, 30 k-points): 61 s on 16 vCPUs (AMD EPYC).", "r²SCAN DFPT permittivity and Born charges with their ground state (14 atoms, 30 k-points, further k-points of its own for the field's response): 29 s on 16 vCPUs (AMD EPYC).", "Together these used 24 vCPU-minutes."]}}